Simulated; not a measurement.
{"film": "CoSi2", "face": "CoSi₂(110)", "precursor": "Co(CO)3(NO)", "co_reactants": ["SiHCl3", "H2"], "about": "A calculated cycle of thermal atomic layer deposition (ALD), in growth on one face of the film itself, so it says nothing of nucleation on another material. Its values are calculated, and use a measurement only where they say so. The precursor and the process may never have been tried, and volatility wasn't calculated. * marks an adsorbed species, (g) a gas and (s) a solid. Formulas show which atoms are joined, and no multiple bonds.", "caveat": "In rev-vdW-DF2's tests of this slab with Cl, CO and an adatom, a finer k-mesh than the energies' moved an energy of adsorption by up to 0.03 eV (1.8%), a wider cell (where the site was the same) by 0.02 eV (1.3%), and more held layers by 0.03 eV (1.8%), where the percentages are of those energies' mean size.", "series": ["Thermal ALD on CoSi₂(110) with SiHCl3 and then H2, in which the metal's precursor changes", "Thermal ALD on CoSi₂(110) from Co(CO)3(NO), in which the co-reactant changes", "Thermal ALD from Co(CO)3(NO) and SiHCl3 and then H2, in which the film or its face changes"], "conditions": "Co(CO)3(NO) at 10 Pa for 2 s, then SiHCl3 at 100 Pa for 10 s, then H2 at 100 Pa for 10 s, each followed by 5 s in vacuum.", "method": {"slab": "The slab was cut from the crystal at rev-vdW-DF2's lattice (a = 5.349 Å), and is 7.6 Å thick, with its lowest 60% of atoms held and Co and Si outermost. In rev-vdW-DF2 its surface energy is 16% above that of the lowest face that was tried, (111), at chemical potentials midway between those of the film's equilibria with its two neighbouring solids.", "dft": "Plane-wave PAW DFT in our DFT code. Each adsorbed fragment and each step was calculated alone on a slab about 11 to 14 Å wide. Learned potentials proposed poses and paths, and rev-vdW-DF2 gave the structures and the adsorbates' harmonic vibrations. r²SCAN+rVV10, optB88-vdW and RPBE are single points on those. optB88-vdW is close kin to rev-vdW-DF2, so their agreement shows little. RPBE has no dispersion, and can leave a molecule unbound on those structures, which acts as a false barrier to its landing, so its kinetics means little for bulky precursors.", "network": "The steps were listed by rule: the loss of each ligand, the scissions of small fragments, chosen transfers of H and of ligands, and the ways to volatile products. A step outside that list may be faster. A metal complex or silane that any of our cycles doses is taken only in the pose in which it lands, even where a step makes it on the face. Some have a form that is lower by 0.2 to about 2 eV, so such a step can be far too slow. No step here joins C* to C2*, which can matter. ", "rates": "Harmonic transition-state theory, on the adsorbates' own modes less a saddle's lowest, with those under 50 cm⁻¹ raised to that, and ideal gases with their full entropy. There's no tunnelling, and equivalent paths count once. Diffusion and a molecule's landing in its adsorbed state are assumed to have no barrier. An atom joins or leaves a solid, with no barrier, as a bare adatom. On a flat face a lone one usually lies well above the solid, so the last ligand may leave more easily at a real step or island. A metal atom can also do so with one of the face's O, as at a kink, and in a further run with one halogen. Either can give etching, which may or may not be real. Where DFT's layers of a compound film's own elements, or of Al or Zn, gather into islands, atoms also pass straight between those and the solids, which can speed etching as well as growth, though a step's values are a lone adatom's. Other atoms first have to leave theirs.", "simulation": "Our own mean-field rate equations, with 15 sites a nm² and nothing fitted to measurements, ran from the clean face for up to 100 cycles. Residues can go on building up for thousands, so even a growth that isn't marked as still changing may later fall, or stop. By-products never return, one with a metal, Si or B but no C or H leaves no faster than its vapour pressure in that functional allows (where it isn't also a reactant, and the calculated solids and 100 Pa of O2 can make it up; RPBE's is often many powers of ten above the others', and can give false etching), and the face keeps its structure. In a cycle, residues stay on top and block the face, and a solid that their chemical potentials favour is only noted. The precursor was also run by itself, on the steps that all its cycles on this face share, and once more with its metal's carbides, nitrides, oxides and phosphides free to grow and one atomic layer of the film within reach. Any carbon of its own can also become graphite, with no barrier, in a third such run, and in no other. In those three its own O, and its N except on a nitride, are crowded as its other fragments are. No other solid has a surface of its own, so the model can miss the growth of an oxide that ends a real window. The cycles ended sooner only where they repeated exactly, or were very slow to integrate. Any others are marked as still changing if their deposit varied by over 5% plus 0.005 atoms a nm² in the last 30, unless they swing. A swing's mean can depend on the time steps. The metal and each calculated compound of the film's two elements can grow, with no barrier to nucleation or to mixing, though a bare metal atom reaches a compound only through its pure solid, and one atomic layer of the earlier film can react in each cycle, or in the whole of a reactant's run by itself. Many windows rest on that depth. Si or B that nothing takes up stays adsorbed, so its dose limits itself by assumption. Bare foreign adatoms that are under 1e-20 a site name no solid, unless the face also holds islands of them, or bare carbon chains.", "crowding": "A fragment's binding weakens as in DFT's layers of it, or of one with the same two or more atoms other than H, and steeply beyond the densest, which a small cell can make too sharp for a large ligand. Any other, and NH3, is raised by the layer's spreading pressure times its van der Waals footprint, and if it's volatile by at most its binding. Any attraction in DFT's layers is left out, unless single atoms gather into islands. A gas with a calculated vapour pressure counts as volatile above 1e-4 Pa, a sharp switch that can itself start or stop the growth. Only this cycle's own layers lend their curves, so another cycle on this face may crowd the same fragment differently. A molecule that may lie on top of the layer takes almost no room, so one that evaporates slowly can pile up past a layer. A metal complex's saddle is raised as its reactants are, and any other by the mean of its two sides. There are no hydrogen bonds between unlike species, so NH3 and H2O are hindered too much. In 5678 of our rev-vdW-DF2 calculations of a fragment or a saddle in a layer of another, made after this rule was chosen, the mean rise was 0.52 eV, and 0.80 eV by this rule, whose mean error was 0.50 eV (77% of the rises' mean size). 40% of those layers were of O, CO, Cl or F, and 75% on pure metals. A full layer can jam, since a step's products need their whole size in it, which can give a false lack of growth. Growth can be very sensitive to those sizes: making one residue 7% smaller cut one cycle's a hundredfold, and giving fragments that differ only in H their own sizes, in place of one, moved some onsets by over 200 K, in several functionals alike. The model also assumes that H crowds only H, that bare metal atoms crowd only each other, that a co-reactant's own O, N, halogen, Si, B, Al or Zn species crowd only each other (but for O beside a halide or oxide precursor), and that all the rest crowd each other. In DFT's layers those groups do crowd each other. The assumption stands in for a real layer's defects and for reactions on top of it, so the groups' amounts can add up to more than a real face holds. One further run has a single group."}, "checks_against_measurements": ["This model missed our pass mark against published processes (70% of each outcome right, and temperatures within 50 K, better than guessing their median and 75% in order). So did an earlier version, whose cases guided its changes. It ran at its own doses, on flat faces, and is fitted to no case, but wasn't built blind to any. Growth counted, self-limited or not, at any temperature that the paper tried, unless one foreign solid stayed favoured. The figures are rev-vdW-DF2's. Its new cases are too few for a pass. Of 6 processes that grew the metal, it grew it in 3, but all of those are just old cases with one more dose. In 6 that grew an oxide or a nitride, it grew no metal, but nothing else either. For 7 precursors, its temperatures of decomposition were a mean 219 K from the published ones (42% of the absolute temperature; +162 K with its sign), or 120 K (23%; +40 K) if their carbon can become graphite, against 85 K for guessing their median. Many of the published ones are only upper bounds, and one is disputed. On the old cases, which are no test of the changes, it grew the metal in 19 of the 24 that did (RPBE in 4, and rev-vdW-DF2 in 2 if every adsorbate crowds every other), and wrongly in 3 of the 11 that didn't. It was off by 78 K (16%; +58 K) in 18 lowest reported temperatures of growth, against 47 K for guessing, and by 267 K (50%; +255 K) in 8 of decomposition, or 126 K (24%; +37 K) with graphite, against 86 K. Temperatures outside 50 to 650 °C count as those ends, and without graphite 9 of the 15 precursors didn't decompose below 650 °C. Most of the processes that grew the metal burn the ligands of Ru, Rh or Ir, and none confirms the model's growth from a chloride, or of a silicide or an aluminide.", "The model also missed our pass mark on published processes for Co, Cu, Ni, Pt, W and four nitrides, with no silicide or aluminide among them. They were listed beforehand, but the model was then changed after runs on closely related cycles, and a few weren't calculated. In rev-vdW-DF2 it grew the metal in 13 of 15 that did (7 if every adsorbate crowds every other, and 4 in RPBE), though two of those were only a Cu precursor's own decomposition. The count stayed at 13 until more of nitrogen's steps were added, which made it 14, but that came after these results had been seen, so the gain is no test. It grew the metal in just 2 of 12 more that had been set aside as poorer tests. It grew a conducting nitride in 2 of 10 that did, and only from 450 °C. Of 28 that gave an oxide, another nitride or nothing, it wrongly grew the conductor in 11 (4 with that crowding), and nothing in 14. With O₂ or O₃ as the only co-reactant, all 12 processes of Co, Cu, Ni and W really gave oxides, but it gave the metal in 7. It was off by a mean 122 K (23% of the absolute temperature; +89 K with its sign) in 11 lowest reported temperatures of growth, most of all on the nitrides, against 79 K for guessing their median. In 11 temperatures of decomposition, many only bounds and none on Cu or Ni, it was off by 264 K (51%; +264 K), or 135 K (26%; +84 K) with graphite, against 66 K. Those figures count as 650 °C the 2 that didn't grow below that, and the 7 that didn't decompose (1 with graphite).", "Against the tabulated enthalpies of 26 whole reactions of 12 precursors (halides, carbonyls and RuO₄), for each molecule of precursor, the mean absolute error was 1.57 eV (47% of the mean size) in rev-vdW-DF2, 1.59 (47%) in r²SCAN+rVV10, 1.94 (57%) in optB88-vdW and 1.76 (52%) in RPBE. Every one was too far uphill in every method, so the methods' spread doesn't show this error. VASP repeated three of them in all but RPBE, and was a further 0.05 to 0.36 eV uphill (2% to 13% of the error). In rev-vdW-DF2, 93 differences between them of over 0.3 eV (5.1 on average) were 15% off, and 95% had the right sign. So rev-vdW-DF2 missed our pass mark (0.5 eV and 15%). For 3 that burn two precursors' ligands, the mean absolute error was 5.53 eV (8.9% of the mean size) in rev-vdW-DF2, 4.46 (7.1%) in r²SCAN+rVV10, 5.67 (9.1%) in optB88-vdW and 4.88 (7.8%) in RPBE. So rev-vdW-DF2 missed our pass mark (the same).", "Against 15 barriers of small molecules on Ru, Rh, Ir and NiAl, derived from measurements (three are those of functionals that match molecular beams, one of them RPBE), the mean absolute error was 0.41 eV (46% of the mean size) in rev-vdW-DF2, 0.50 (55%) in r²SCAN+rVV10, 0.35 (39%) in optB88-vdW and 0.16 (18%) in RPBE. On average rev-vdW-DF2 put the 7 from the gas 0.56 eV (77%) too low, the 5 splittings on the surface 0.29 eV (31%) too low and the 3 recombinations 0.28 eV (22%) too high. In rev-vdW-DF2, 29 differences between them of over 0.2 eV (0.87 on average) were 58% off, and 86% had the right sign. So rev-vdW-DF2 missed our pass mark (0.2 eV and 25%, with differences under 50% off and 85% right in sign). RPBE met it. Trends between faces are barely tested. No measured case had a halogen, a precursor or a large ligand, or was on Mo or a silicide.", "Against 9 binding energies of H, O and small molecules on Ru, Rh and Ir, derived from measurements, the mean absolute error was 0.33 eV (29% of the mean size) in rev-vdW-DF2, 0.49 (43%) in r²SCAN+rVV10, 0.33 (29%) in optB88-vdW and 0.29 (25%) in RPBE. In rev-vdW-DF2, all of them were too strong. RPBE's error is mostly that of NH₃ and two alkanes, which it binds too weakly or not at all. In rev-vdW-DF2, 7 differences between them of over 0.2 eV (0.61 on average) were 25% off, and 100% had the right sign. So rev-vdW-DF2 missed our pass mark (0.2 eV and 25%, with differences under 50% off and 85% right in sign). Trends between faces are barely tested. No measured case had a halogen, a precursor or a large ligand, or was on Mo or a compound."], "this_network": {"fragments": 68, "steps": {"with a saddle": 97, "with no saddle on their lowest proposed path": 2, "dropped, since a fragment of theirs falls apart by itself": 2}, "layers": 22}, "how_steps_are_given": "Each functional's list is the reaction energy and the barrier (electronic, in eV), and log10 of the rate constant per second at 200, 300 and 400 °C. All are for the bare face, and count from reactants that lie apart, so crowding changes them. A rate is the constant times each reactant's coverage, and a landing's is for one site at its dose's pressure. The bonds and the prefactor are rev-vdW-DF2's, and the prefactor goes with the electronic barrier at 300 °C. The lists of fastest steps rank only scissions, chosen transfers and desorption, and not additions or most other reverse steps, which may be faster.", "cycle": {"simulation": "rev-vdW-DF2's at 400 °C", "outcome": "self-limited growth, off the film's composition, with solid Si3N4 favoured", "its last cycle's balance for each Co atom, to two figures, without traces but with side reactions, which an endless supply of gas can make huge": "Co(CO)3(NO)(g) + 3.9 SiHCl3(g) + 1.8 H2(g) → 0.46 Co2Si(s) + 0.083 Co(s) + 3.5 SiCl2(g) + 3.1 CO(g) + 0.4 N2(g) + 4.8 HCl(g) + 0.23 NH3(g) + H2O(g)", "route": "One closed route along that cycle's net flows, for one unit of Co2Si. Others run beside it, so its net reaction needn't be the balance.", "net": {"reaction": "2 Co(CO)3(NO)(g) + SiHCl3(g) + 3 H2(g) → Co2Si(s) + 6 CO(g) + N2(g) + 3 HCl(g) + 2 H2O(g)", "electronic energy, and free energy at 200, 300 and 400 °C with each gas at 1 bar, in eV": {"rev-vdW-DF2": [1.86, -2.24, -3.08, -3.91], "r²SCAN+rVV10": [1.61, -2.49, -3.34, -4.17], "optB88-vdW": [2.06, -2.04, -2.89, -3.72], "RPBE": [1.41, -2.69, -3.53, -4.36]}, "agreement": "The functionals agree on the sign at 300 °C, where they differ by up to 0.64 eV, or 20% of its mean size.", "by_other_methods": {"about": "Enthalpy at 298 K, partly from measurement. The gases and the solid's free atoms are in each method, in Gaussians, with rev-vdW-DF2's vibrations. The atoms condense by their elements' measured enthalpies of sublimation (CRC Handbook, 2000), and a compound forms from its elements in rev-vdW-DF2. It has no spin–orbit coupling, whose lowering of a heavy atom would put deposition further downhill. No rate or simulation uses it. Against the tabulated enthalpies of 12 reductions of gaseous halides and oxides by H₂, the mean absolute error was 0.46 eV (20% of the mean size) in ωB97M-V, 0.55 (23%) in ωB97M(2) and 0.35 (15%) in CCSD(T). So ωB97M-V missed our pass mark (0.5 eV and 15%). On the 26 reactions by which the slabs' methods were checked, the mean absolute error was 0.72 eV (21% of the mean size) in ωB97M-V, 0.85 (25%) in ωB97M(2) and 0.32 (9.4%) in CCSD(T). On the 3 that burn ligands, the mean absolute error was 1.68 eV (2.7% of the mean size) in ωB97M-V, 1.68 (2.7%) in ωB97M(2) and 0.32 (2.1%) in CCSD(T) (on the 1 that gave a value). No scored case had Rh or Ir. The double hybrid ωB97M(2) can break down on Ni and Co complexes: it gives 4.0 eV for Ni(CO)4 → Ni + 4 CO, over twice CCSD(T)'s 1.9. No scored case had Co.", "enthalpy_at_25_°C_eV": {"ωB97M-V": -4.94, "ωB97M(2)": 2.55}}}, "doses": [{"dose": "Co(CO)3(NO)", "sum": "2 Co(CO)3(NO)(g) → 2 Co* + 6 CO(g) + 2 N* + 2 O*", "steps": [{"step": "Co(CO)3(NO)(g) → Co(CO)3(NO)*", "times": "2", "rev-vdW-DF2": [-2.38, 0.0, 3.8, 3.7, 3.7], "r²SCAN+rVV10": [-2.78, 0.0, 3.8, 3.7, 3.7], "optB88-vdW": [-2.38, 0.0, 3.8, 3.7, 3.7], "RPBE": [-0.88, 0.0, 3.8, 3.7, 3.7]}, {"step": "Co(CO)3(NO)* → Co(CO)3* + NO*", "times": "2", "rev-vdW-DF2": [-0.41, 0.0, 12.5, 12.5, 12.5], "r²SCAN+rVV10": [-0.42, 0.04, 12.1, 12.1, 12.2], "optB88-vdW": [-0.39, 0.0, 12.7, 12.6, 12.6], "RPBE": [-0.86, 0.0, 13.0, 13.1, 13.0], "bonds_at_the_saddle": "Co–O 2.60 Å", "log10_prefactor": 12.5}, {"step": "Co(CO)3* → Co(CO)2* + CO*", "times": "2", "rev-vdW-DF2": [-0.3, 0.31, 9.8, 10.4, 10.8], "r²SCAN+rVV10": [-0.3, 0.44, 8.4, 9.2, 9.7], "optB88-vdW": [-0.36, 0.28, 10.1, 10.6, 10.9], "RPBE": [-0.39, 0.3, 9.9, 10.4, 10.8], "bonds_at_the_saddle": "Co–C 2.16 Å", "log10_prefactor": 13.1}, {"step": "Co(CO)2* → Co(CO)* + CO*", "times": "2", "note": "Its lowest proposed path had no saddle. Any further barrier is the height of a pose on that path over the lowest one.", "rev-vdW-DF2": [-1.37, 0.12, 12.2, 12.5, 12.7], "r²SCAN+rVV10": [-1.51, 0.19, 11.4, 11.8, 12.1], "optB88-vdW": [-1.23, 0.22, 11.1, 11.6, 11.9], "RPBE": [-1.32, 0.22, 11.1, 11.6, 12.0], "log10_prefactor": 13.5}, {"step": "Co(CO)* → Co* + CO*", "times": "2", "rev-vdW-DF2": [-0.18, 6.8, 7.8, 8.5], "r²SCAN+rVV10": [-0.1, 0.66, 5.8, 7.0, 7.8], "optB88-vdW": [-0.23, 0.59, 6.5, 7.6, 8.3], "RPBE": [-0.23, 0.62, 6.2, 7.3, 8.1], "bonds_at_the_saddle": "Co–C 2.11 Å", "log10_prefactor": 12.7}, {"step": "NO* → N* + O*", "times": "2", "rev-vdW-DF2": [-2.87, 0.26, 9.7, 10.0, 10.3], "r²SCAN+rVV10": [-3.23, 0.23, 10.0, 10.3, 10.6], "optB88-vdW": [-3.03, 0.07, 11.6, 11.7, 11.7], "RPBE": [-2.36, 0.64, 5.6, 6.7, 7.5], "bonds_at_the_saddle": "N–O 1.80 Å", "log10_prefactor": 12.3}, {"step": "CO* → CO(g)", "times": "6", "rev-vdW-DF2": [1.72, 1.72, -1.8, 1.2, 3.3], "r²SCAN+rVV10": [1.85, 1.85, -3.2, 0.1, 2.4], "optB88-vdW": [1.71, 1.71, -1.7, 1.3, 3.4], "RPBE": [1.39, 1.39, 1.7, 4.1, 5.8], "log10_prefactor": 16.3}]}, {"dose": "SiHCl3", "sum": "4 Co* + SiHCl3(g) + 2 N* → Co2Si(s) + 2 CoCl* + N2(g) + HCl(g)", "steps": [{"step": "SiHCl3(g) → SiHCl3*", "rev-vdW-DF2": [-0.43, 0.0, 4.8, 4.8, 4.8], "r²SCAN+rVV10": [-0.48, 0.0, 4.8, 4.8, 4.8], "optB88-vdW": [-0.53, 0.0, 4.8, 4.8, 4.8], "RPBE": [0.24, 0.24, -1.4, -0.7, -0.2]}, {"step": "SiHCl3* → SiCl3* + H*", "note": "Its lowest proposed path had no saddle. Any further barrier is the height of a pose on that path over the lowest one.", "rev-vdW-DF2": [-0.87, 0.0, 13.0, 13.1, 13.1], "r²SCAN+rVV10": [-1.07, 0.0, 13.0, 13.1, 13.1], "optB88-vdW": [-0.74, 0.0, 13.0, 13.1, 13.1], "RPBE": [0.0, 13.0, 13.1, 13.1], "log10_prefactor": 13.1}, {"step": "SiCl3* → SiCl2* + Cl*", "rev-vdW-DF2": [-0.01, 0.15, 10.9, 11.2, 11.4], "r²SCAN+rVV10": [-0.1, 0.13, 11.2, 11.4, 11.6], "optB88-vdW": [0.0, 0.17, 10.6, 11.0, 11.2], "RPBE": [0.01, 0.17, 10.6, 11.0, 11.2], "bonds_at_the_saddle": "Cl–Si 2.56 Å", "log10_prefactor": 12.5}, {"step": "SiCl2* → SiCl* + Cl*", "rev-vdW-DF2": [-0.48, 0.34, 9.2, 9.9, 10.3], "r²SCAN+rVV10": [-0.7, 0.31, 9.6, 10.1, 10.5], "optB88-vdW": [-0.32, 0.47, 7.9, 8.7, 9.3], "RPBE": [-0.48, 0.35, 9.2, 9.8, 10.2], "bonds_at_the_saddle": "Si–Cl 2.61 Å", "log10_prefactor": 12.8}, {"step": "SiCl* → Cl* + Si*", "rev-vdW-DF2": [0.43, 0.95, 2.8, 4.5, 5.8], "r²SCAN+rVV10": [0.47, 1.23, -0.3, 2.0, 3.6], "optB88-vdW": [0.31, 0.86, 3.8, 5.4, 6.5], "RPBE": [0.6, 1.21, 0.0, 2.2, 3.8], "bonds_at_the_saddle": "Si–Cl 2.77 Å", "log10_prefactor": 12.9}, {"step": "Co* + Cl* → CoCl*", "times": "2", "rev-vdW-DF2": [0.51, 6.9, 8.0, 8.7], "r²SCAN+rVV10": [0.54, 0.65, 6.0, 7.2, 8.0], "optB88-vdW": [0.54, 0.54, 7.1, 8.1, 8.8], "RPBE": [0.55, 0.55, 7.2, 8.2, 8.9], "bonds_at_the_saddle": "Co–Cl 2.80 Å", "log10_prefactor": 12.9}, {"step": "Cl* + H* → HCl*", "rev-vdW-DF2": [1.09, 1.17, 1.6, 3.7, 5.1], "r²SCAN+rVV10": [1.31, 1.41, -1.0, 1.5, 3.3], "optB88-vdW": [1.06, 1.15, 1.7, 3.8, 5.2], "RPBE": [0.92, 1.01, 3.2, 5.0, 6.3], "bonds_at_the_saddle": "Cl–H 1.47 Å", "log10_prefactor": 13.9}, {"step": "HCl* → HCl(g)", "rev-vdW-DF2": [0.28, 0.28, 11.7, 12.0, 12.2], "r²SCAN+rVV10": [0.34, 0.34, 10.9, 11.4, 11.7], "optB88-vdW": [0.31, 0.31, 11.3, 11.7, 12.0], "RPBE": [-0.08, 0.0, 13.0, 13.1, 13.1], "log10_prefactor": 14.4}, {"step": "2 N* → N2*", "rev-vdW-DF2": [0.05, 1.89, -7.2, -3.7, -1.2], "r²SCAN+rVV10": [0.32, 2.22, -10.7, -6.6, -3.7], "optB88-vdW": [0.15, 1.97, -8.0, -4.4, -1.8], "RPBE": [-0.55, 1.75, -5.7, -2.5, -0.2], "bonds_at_the_saddle": "N–N 1.85 Å", "log10_prefactor": 12.9}, {"step": "N2* → N2(g)", "rev-vdW-DF2": [0.66, 0.66, 9.0, 10.1, 10.8], "r²SCAN+rVV10": [0.71, 0.71, 8.5, 9.7, 10.5], "optB88-vdW": [0.68, 0.68, 8.8, 9.9, 10.6], "RPBE": [0.3, 0.3, 12.8, 13.1, 13.1], "log10_prefactor": 15.9}, {"step": "Co* → Co(s)", "times": "2", "reaction_energy_eV": {"rev-vdW-DF2": 1.18, "r²SCAN+rVV10": 1.08, "optB88-vdW": 1.07, "RPBE": 1.26}}, {"step": "2 Co(s) + Si* → Co2Si(s)", "reaction_energy_eV": {"rev-vdW-DF2": -1.32, "r²SCAN+rVV10": -0.97, "optB88-vdW": -1.18, "RPBE": -1.12}}]}, {"dose": "H2", "sum": "2 CoCl* + 3 H2(g) + 2 O* → 2 Co* + 2 HCl(g) + 2 H2O(g)", "steps": [{"step": "H2(g) → H2*", "times": "3", "rev-vdW-DF2": [-0.39, 0.0, 5.8, 5.7, 5.7], "r²SCAN+rVV10": [-0.52, 0.0, 5.8, 5.7, 5.7], "optB88-vdW": [-0.36, 0.0, 5.8, 5.7, 5.7], "RPBE": [-0.22, 0.0, 5.7, 5.5, 5.3]}, {"step": "CoCl* → Co* + Cl*", "times": "2", "rev-vdW-DF2": [-0.51, 0.05, 11.8, 11.8, 11.9], "r²SCAN+rVV10": [-0.54, 0.11, 11.1, 11.3, 11.4], "optB88-vdW": [-0.54, 0.0, 12.3, 12.3, 12.3], "RPBE": [-0.55, 0.0, 12.5, 12.5, 12.4], "bonds_at_the_saddle": "Co–Cl 2.80 Å", "log10_prefactor": 12.3}, {"step": "H2* → 2 H*", "times": "3", "rev-vdW-DF2": [-0.13, 0.21, 12.0, 12.3, 12.5], "r²SCAN+rVV10": [-0.29, 0.2, 12.2, 12.5, 12.7], "optB88-vdW": [-0.09, 0.25, 11.7, 12.0, 12.3], "RPBE": [-0.07, 0.24, 11.8, 12.1, 12.3], "bonds_at_the_saddle": "H–H 1.38 Å", "log10_prefactor": 14.2}, {"step": "H* + O* → OH*", "times": "6", "rev-vdW-DF2": [0.55, 1.37, -0.8, 1.7, 3.4], "r²SCAN+rVV10": [0.66, 1.56, -2.8, 0.1, 2.0], "optB88-vdW": [0.6, 1.45, -1.6, 1.0, 2.9], "RPBE": [0.51, 1.36, -0.7, 1.8, 3.5], "bonds_at_the_saddle": "O–H 1.30 Å", "log10_prefactor": 13.8}, {"step": "Cl* + OH* → HCl* + O*", "times": "2", "rev-vdW-DF2": [0.54, 0.54, 9.1, 10.0, 10.7], "r²SCAN+rVV10": [0.65, 0.65, 7.8, 9.0, 9.9], "optB88-vdW": [0.46, 0.46, 9.9, 10.6, 10.9], "RPBE": [0.41, 0.41, 10.1, 10.5, 10.7], "bonds_at_the_saddle": "Cl–H 1.44 Å, H–O 1.43 Å", "log10_prefactor": 14.8}, {"step": "HCl* → HCl(g)", "times": "2", "values": "as above"}, {"step": "2 OH* → H2O* + O*", "times": "2", "rev-vdW-DF2": [0.22, 0.34, 9.6, 10.0, 10.3], "r²SCAN+rVV10": [0.24, 0.41, 8.8, 9.4, 9.8], "optB88-vdW": [0.17, 0.33, 9.6, 10.1, 10.4], "RPBE": [0.04, 0.39, 9.0, 9.5, 9.9], "bonds_at_the_saddle": "O–H 1.19 Å, H–O 1.29 Å", "log10_prefactor": 13.0}, {"step": "H2O* → H2O(g)", "times": "2", "rev-vdW-DF2": [0.5, 0.5, 10.1, 10.9, 11.3], "r²SCAN+rVV10": [0.63, 0.63, 8.8, 9.7, 10.4], "optB88-vdW": [0.53, 0.53, 9.8, 10.6, 11.1], "RPBE": [0.19, 0.19, 13.0, 13.1, 13.1], "log10_prefactor": 15.3}]}]}, "competing_reactions": {"fastest_steps_of_each_reactant_and_ligand": {"Co(CO)3(NO)*": [{"step": "Co(CO)3(NO)* → Co(CO)3* + NO*", "values": "as above"}, {"step": "Co(CO)3(NO)* → Co(CO)2(NO)* + CO*", "rev-vdW-DF2": [-0.66, 7.1, 8.2, 8.9], "r²SCAN+rVV10": [-0.7, 0.54, 7.4, 8.4, 9.1], "optB88-vdW": [-0.73, 0.55, 7.3, 8.3, 9.0], "RPBE": [-0.7, 0.67, 6.0, 7.3, 8.2], "bonds_at_the_saddle": "Co–C 2.63 Å", "log10_prefactor": 13.1}, {"step": "Co(CO)3(NO)* → Co(CO)3(NO)(g)", "rev-vdW-DF2": [2.38, 2.38, -6.1, -1.7, 1.3], "r²SCAN+rVV10": [2.78, 2.78, -10.4, -5.3, -1.7], "optB88-vdW": [2.38, 2.38, -6.0, -1.7, 1.3], "RPBE": [0.88, 0.88, 9.9, 11.5, 12.5], "log10_prefactor": 19.2}], "SiHCl3*": [{"step": "SiHCl3* → SiCl3* + H*", "values": "as above"}, {"step": "SiHCl3* → SiHCl3(g)", "rev-vdW-DF2": [0.43, 0.43, 12.1, 12.7, 13.1], "r²SCAN+rVV10": [0.48, 0.48, 11.6, 12.3, 12.8], "optB88-vdW": [0.53, 0.53, 11.1, 11.9, 12.4], "RPBE": [-0.24, 0.0, 13.0, 13.1, 13.1], "log10_prefactor": 16.5}, {"step": "SiHCl3* → SiHCl2* + Cl*", "rev-vdW-DF2": [-0.89, 0.37, 8.5, 9.1, 9.5], "r²SCAN+rVV10": [-1.13, 0.3, 9.2, 9.7, 10.1], "optB88-vdW": [-0.76, 0.46, 7.5, 8.3, 8.8], "RPBE": [-0.6, 0.67, 5.2, 6.4, 7.2], "bonds_at_the_saddle": "Si–Cl 2.15 Å", "log10_prefactor": 12.3}], "H2*": [{"step": "H2* → 2 H*", "values": "as above"}, {"step": "H2* → H2(g)", "rev-vdW-DF2": [0.39, 0.39, 11.3, 11.8, 12.2], "r²SCAN+rVV10": [0.52, 0.52, 9.9, 10.7, 11.2], "optB88-vdW": [0.36, 0.36, 11.6, 12.1, 12.4], "RPBE": [0.22, 0.22, 13.0, 13.1, 13.1], "log10_prefactor": 15.3}], "CO*": [{"step": "CO* → CO(g)", "values": "as above"}, {"step": "CO* → C* + O*", "rev-vdW-DF2": [-0.12, 2.06, -9.5, -5.8, -3.2], "r²SCAN+rVV10": [-0.36, 2.14, -10.3, -6.5, -3.8], "optB88-vdW": [-0.15, 2.07, -9.5, -5.8, -3.2], "RPBE": [0.16, 2.39, -13.0, -8.6, -5.6], "bonds_at_the_saddle": "C–O 1.78 Å", "log10_prefactor": 12.4}], "NO*": [{"step": "NO* → N* + O*", "values": "as above"}, {"step": "NO* → NO(g)", "rev-vdW-DF2": [2.17, 2.17, -6.2, -2.4, 0.3], "r²SCAN+rVV10": [2.12, 2.12, -5.7, -2.0, 0.6], "optB88-vdW": [2.15, 2.15, -6.0, -2.2, 0.4], "RPBE": [1.78, 1.78, -2.1, 1.0, 3.2], "log10_prefactor": 16.7}]}, "the_precursor_alone": {"about": "One dose and purge of the precursor on the clean face at 400 °C, in rev-vdW-DF2's simulation.", "gases_given_off_less_taken_up_per_nm2": {"CO(g)": 22, "Co(CO)3(NO)(g)": -7.4, "N2(g)": 0.1}, "left_on_each_nm2": {"O*": 7.4, "N*": 7.2, "Co*": 4.5, "Si*": 2.0}, "one_of_its_routes": "Co(CO)3(NO)(g) → Co* + 3 CO(g) + N* + O*", "steps": [{"step": "Co(CO)3(NO)(g) → Co(CO)3(NO)*", "values": "as above"}, {"step": "Co(CO)3(NO)* → Co(CO)3* + NO*", "values": "as above"}, {"step": "Co(CO)3* → Co(CO)2* + CO*", "values": "as above"}, {"step": "Co(CO)2* → Co(CO)* + CO*", "values": "as above"}, {"step": "Co(CO)* → Co* + CO*", "values": "as above"}, {"step": "NO* → N* + O*", "values": "as above"}, {"step": "CO* → CO(g)", "times": "3", "values": "as above"}]}, "by_thermodynamics": {"about": "Each reactant's most favourable overall reaction by itself or with the film, whatever its rate, among the calculated solids and this network's gases, by rev-vdW-DF2's free energy at 300 °C.", "Co(CO)3(NO)": {"reaction": "27/4 CoSi2(s) + Co(CO)3(NO)(g) → 1/4 Si3N4(s) + 31/4 CoSi(s) + 2 SiO2(s) + 3 SiC(s)", "electronic energy, and free energy at 200, 300 and 400 °C with each gas at 1 bar, in eV": {"rev-vdW-DF2": [-16.1, -14.15, -13.77, -13.37], "r²SCAN+rVV10": [-17.57, -15.63, -15.24, -14.85], "optB88-vdW": [-16.54, -14.6, -14.22, -13.82], "RPBE": [-12.98, -11.04, -10.65, -10.26]}, "agreement": "The functionals agree on the sign at 300 °C, where they differ by up to 4.59 eV, or 34% of its mean size."}, "SiHCl3": {"reaction": "SiHCl3(g) → 1/4 Si(s) + 3/4 SiCl4(g) + 1/2 H2(g)", "electronic energy, and free energy at 200, 300 and 400 °C with each gas at 1 bar, in eV": {"rev-vdW-DF2": [-0.01, -0.08, -0.09, -0.1], "r²SCAN+rVV10": [0.0, -0.07, -0.08, -0.09], "optB88-vdW": [0.0, -0.06, -0.07, -0.09], "RPBE": [0.08, 0.01, 0.0, -0.01]}, "agreement": "The functionals disagree on the sign at 300 °C, where they differ by up to 0.09 eV."}, "H2": "none"}, "decomposition_in_the_gas": {"method": "Single points in Gaussian bases in our DFT code, on PBE0-D3(BJ) structures, for the single steps that a search with the learned potential OrbMol-v2 found likeliest. Saddles have transition-state theory's rates, and bonds that break without one a ceiling, from rejoining at every collision. The rates are for 10 Pa of the vapour in 100 Pa of N2, and are forward ones alone, so less is lost where the products rejoin. Surfaces, chains and routes of several steps aren't counted, and can be far faster. Against 5 measured rates of silanes' and aluminium alkyls' eliminations at high pressure, the rates were off by a mean factor of 18.1 in ωB97M-V, 19.8 in PBE0-D3(BJ) and 86.0 in r²SCAN-D4. As free-energy barriers, in ωB97M-V, 8 differences between them of over 0.2 eV (0.68 on average) were 29% off, and 100% had the right sign. So ωB97M-V missed our pass mark (tenfold, with differences under 50% off and 85% right in sign). No transition metal's rate was checked, nor the slowing at low pressure. These rates aren't in the simulation.", "Co(CO)3(NO)": {"fastest_at_400_°C": "Co(CO)3(NO) → Co(CO)2(NO) + CO", "doubts": ["Some of these results are doubtful; see the notes after them."], "log10 of a ceiling on the calculated channels' forward rate per second at 200, 300 and 400 °C": {"ωB97M-V": [3.1, 4.5, 5.4], "PBE0-D3(BJ)": [1.3, 3.2, 4.4], "r²SCAN-D4": [-2.5, 0.6, 2.5], "ωB97M(2)": [-10.8, -5.6, -2.1]}, "notes_on_the_results": {"doubts": ["The energy of Co(CO)3(NO) → Co(CO)2(NO) + CO by ωB97M(2) lies 78 kJ/mol outside the other functionals' 125 to 198 (all electronic). Either side may be wrong.", "CCSD(T)'s energy of Co(CO)3(NO) → Co(CO)2(NO) + CO isn't given, as its restricted orbitals can't hold opposed spins."]}}, "SiHCl3": {"fastest_at_400_°C": "SiHCl3 → SiCl2 + HCl", "log10 of the calculated channels' forward rate per second at 200, 300 and 400 °C": {"ωB97M-V": [-18.0, -12.5, -8.6], "PBE0-D3(BJ)": [-16.2, -11.0, -7.4], "r²SCAN-D4": [-15.6, -10.5, -7.0], "ωB97M(2)": [-18.8, -13.1, -9.2], "CCSD(T)": [-18.4, -12.8, -8.9]}}, "H2": {"fastest_at_400_°C": "H2 → 2 H", "log10 of a ceiling on the calculated channels' forward rate per second at 200, 300 and 400 °C": {"ωB97M-V": [-39.8, -31.6, -25.8], "PBE0-D3(BJ)": [-38.0, -30.1, -24.5], "r²SCAN-D4": [-39.4, -31.3, -25.6], "ωB97M(2)": [-39.8, -31.6, -25.8], "CCSD(T)": [-40.2, -31.9, -26.1]}}}}, "simulated_growth": {"about": "Simulated every 25 °C. Growth is the metal's atoms a nm² in the last cycle, and counts from 0.15. It's unlimited, as in chemical vapour deposition, if it's over 30 or if a dose of the precursor by itself still deposits over a quarter as much after 200 to 1,900 s of it, on the shared steps, which lack any traps or routes that this cycle's add. That deposit may then still be changing, by tenfold or more. What one reactant deposits otherwise is named at about that share, and etching is a net loss of the metal. Such rates assume an endless supply of gas. Self-limited growth needn't be saturated, since the cycle may clear the residues that stop a reactant by itself. A window is where growth is self-limited, the metal's share of the deposit is within 9 at.% of the film's, the precursor doesn't go on depositing with its residues, and no foreign solid is named. One is named only if it's favoured at the end of every dose (in unlimited growth, of the precursor's), among the elements and the incomplete set of compounds, nearly all binary, that were calculated. The face also has to hold over one atom a nm² of each of its foreign elements, even if only in whole ligands, so a solid may be favoured within a window too. Of several, the one that gains most for each of its atoms is named, though another may be more stable. All four functionals put every checked deposition from a halide, a carbonyl or RuO4 too far uphill, by about half of its enthalpy's mean size, so a lack of growth, or etching, may be false even where they agree.", "doubt": "The precursor's carbon has no sink in the model's main runs, so any that stays shuts the face, and limits the growth by assumption. A lack of deposition by the precursor alone, or a window's upper end, is therefore no sign that it's stable. In the other limit, if its carbon can also become graphite with no barrier, which may be too easy, the precursor alone still stops up to 650 °C in rev-vdW-DF2. Other residues, or fragments that don't reach bare C, can still shut the face, so that is no sign of stability either. Up to 400 °C the film is etched as CoCl2 in only some functionals (400 °C in r²SCAN+rVV10; 400 °C in optB88-vdW), so that may be their error. Near or below the simulated amounts of N* and O*, DFT's layers rebuild the face or react, so their saturation is unsure, and a real face may go on reacting.", "rev-vdW-DF2": {"outcomes": {"50 to 350 °C": "no growth of CoSi2, with solid Si3N4 favoured", "375 to 450 °C": "self-limited growth, off the film's composition, with solid Si3N4 favoured", "475 to 550 °C": "self-limited growth, off the film's composition, with solid SiO2 favoured", "575 to 600 °C": "etching, with solid SiO2 favoured", "625 to 650 °C": "etching; a dose converts or removes nearly all of the main solid within reach, so the amounts may depend on that assumed depth"}, "°C": [100, 150, 200, 250, 300, 350, 400], "Co in a cycle": [0, 0.037, 0, 0.0054, 0.022, 0.083, 0.27], "Si in a cycle": [0, 0.078, 0, 0.0054, 0.021, 0.041, 0.12], "Co from the precursor alone, with no sink for its carbon": [0, 0, 0, 0, 0, 0.0084, 0.02], "Co from the precursor alone, if its residues can form solids, and its carbon graphite, with no barrier": [0, 0, 0, 0, 0, 0.0084, 0.02], "still_changing_in_the_last_cycle": "100 to 175 and 325 °C", "C left in broken ligands by its first dose": [0, 0, 0, 0, 0, 0, 0], "at_350_°C_where_the_cycles_give_no_growth": {"left_on_each_nm2": {"O*": 11, "Co*": 5.0, "N*": 5.0, "CoCl*": 4.7}, "most_limiting_step": "None was confirmed. Making Cl* + H* → HCl* ten times faster both ways raises the growth a few cycles later from 0.082 to 0.19, the most of 21 tried that pile up no residue, but that gain fades. Over the last 20 of 200 more cycles the mean growth is 0.08 with that haste, and 0.08 without. No other step was followed so long."}}, "r²SCAN+rVV10": {"outcomes": {"50 to 350 °C": "no growth of CoSi2, with solid Si3N4 favoured", "375 °C": "no growth of CoSi2, with solid SiO2 favoured", "400 °C": "etching, with solid SiO2 favoured", "425 °C": "etching, with solid SiO2 favoured; a dose converts or removes nearly all of the main solid within reach, so the amounts may depend on that assumed depth", "450 to 650 °C": "etching; a dose converts or removes nearly all of the main solid within reach, so the amounts may depend on that assumed depth"}, "°C": [100, 150, 200, 250, 300, 350, 400], "Co in a cycle": [0, 0.013, 0.039, 0.032, 0.043, 0.038, -0.93], "Si in a cycle": [0, 0.017, 0.08, 0.064, 0.086, 0.038, -1.9], "Co from the precursor alone, with no sink for its carbon": [0, 0, 0, 0, 0, 0, 0], "Co from the precursor alone, if its residues can form solids, and its carbon graphite, with no barrier": [0, 0, 0, 0, 0, 0, 0], "still_changing_in_the_last_cycle": "150 to 375 °C", "earlier_cycles_that_did_grow_where_the_last_doesn't,_if_ten_or_more": {"275 °C": 21, "300 °C": 16, "325 °C": 12}, "C left in broken ligands by its first dose": [0, 0, 0, 0, 0, 0, 0], "at_375_°C_where_the_cycles_give_no_growth": {"left_on_each_nm2": {"O*": 17, "Co*": 5.0, "CoCl*": 1.4, "N*": 0.6}}}, "optB88-vdW": {"outcomes": {"50 to 375 °C": "no growth of CoSi2, with solid Si3N4 favoured", "400 to 425 °C": "etching, with solid Si3N4 favoured", "450 °C": "etching, with solid SiO2 favoured", "475 to 650 °C": "etching; a dose converts or removes nearly all of the main solid within reach, so the amounts may depend on that assumed depth"}, "°C": [100, 150, 200, 250, 300, 350, 400], "Co in a cycle": [0, 0, 0, 0, -0.0057, -0.064, -0.34], "Si in a cycle": [0, 0, 0, 0, -0.011, -0.13, -0.67], "Co from the precursor alone, with no sink for its carbon": [0, 0, 0, 0, 0, 0, 0.027], "Co from the precursor alone, if its residues can form solids, and its carbon graphite, with no barrier": [0, 0, 0, 0, 0, 0, 0.027], "C left in broken ligands by its first dose": [0, 0, 0, 0, 0, 0, 0], "at_375_°C_where_the_cycles_give_no_growth": {"left_on_each_nm2": {"O*": 12, "Co*": 5.0, "N*": 4.5, "CoCl*": 3.8}}}, "RPBE": {"outcomes": {"50 to 350 °C": "no growth of CoSi2, with solid Si3N4 favoured", "375 to 400 °C": "no growth of CoSi2, with solid SiO2 favoured", "425 °C": "etching, with solid SiO2 favoured", "450 to 525 °C": "etching, with solid SiO2 favoured; a dose converts or removes nearly all of the main solid within reach, so the amounts may depend on that assumed depth", "550 to 650 °C": "etching; a dose converts or removes nearly all of the main solid within reach, so the amounts may depend on that assumed depth"}, "°C": [100, 150, 200, 250, 300, 350, 400], "Co in a cycle": [0, 0, 0, 0.019, 0.083, 0.064, -0.063], "Si in a cycle": [0, 0, 0, 0, 0, 0.089, -0.12], "Co from the precursor alone, with no sink for its carbon": [0, 0, 0, 0, 0, 0.048, 0.03], "Co from the precursor alone, if its residues can form solids, and its carbon graphite, with no barrier": [0, 0, 0, 0, 0, 0.048, 0.03], "still_changing_in_the_last_cycle": "75, 150 and 325 to 375 °C", "where_the_film_loses_almost_only_Si,_which_can't_last": "50 °C", "C left in broken ligands by its first dose": [0, 0, 0, 0, 0, 0, 0], "at_400_°C_where_the_cycles_give_no_growth": {"left_on_each_nm2": {"O*": 9.6, "Co*": 5.0, "CoCl*": 3.7, "N*": 0.45}}}, "rev-vdW-DF2, if every adsorbate crowds every other": {"50 to 375 °C": "no growth of CoSi2, with solid Si3N4 favoured", "400 to 450 °C": "self-limited growth, off the film's composition, with solid Si3N4 favoured", "475 to 650 °C": "self-limited growth, off the film's composition, with solid SiO2 favoured"}, "rev-vdW-DF2, if a metal atom can join or leave the film with one halogen, as at a kink": {"50 to 350 °C": "no growth of CoSi2, with solid Si3N4 favoured", "375 to 450 °C": "self-limited growth, off the film's composition, with solid Si3N4 favoured", "475 to 550 °C": "self-limited growth, off the film's composition, with solid SiO2 favoured", "575 to 600 °C": "etching, with solid SiO2 favoured", "625 to 650 °C": "etching; a dose converts or removes nearly all of the main solid within reach, so the amounts may depend on that assumed depth"}}, "one_simulated_cycle": {"about": "Cycle 100 of rev-vdW-DF2's simulation at 400 °C, on each nm². Only the largest amounts are given.", "doses": [{"dose": "Co(CO)3(NO)", "gases_given_off_less_taken_up": {"CO(g)": 0.84, "Co(CO)3(NO)(g)": -0.28, "N2(g)": 0.022}, "left_after_its_purge": {"O*": 13, "Co*": 5.0, "CoCl*": 4.2, "N*": 3.1}, "change_in_solids": {"Co(s)": 0.28}}, {"dose": "SiHCl3", "gases_given_off_less_taken_up": {"SiHCl3(g)": -1.1, "SiCl2(g)": 0.94, "HCl(g)": 0.46, "H2(g)": 0.3, "N2(g)": 0.046, "CoCl2(g)": 0.009}, "left_after_its_purge": {"O*": 13, "Co*": 5.0, "CoCl*": 5.0, "N*": 3.0, "Cl*": 0.076}, "change_in_solids": {"Co(s)": -1.0, "Co2Si(s)": 0.11}}, {"dose": "H2", "gases_given_off_less_taken_up": {"HCl(g)": 0.84, "H2(g)": -0.79, "H2O(g)": 0.28, "NH3(g)": 0.064, "N2(g)": 0.04}, "left_after_its_purge": {"O*": 13, "Co*": 5.0, "CoCl*": 4.2, "N*": 2.9}, "change_in_solids": {"Co(s)": 0.74}}]}, "simulated_window_up_to_400_°C": {"rev-vdW-DF2": "none", "r²SCAN+rVV10": "none", "optB88-vdW": "none", "RPBE": "none", "agreement": "No functional has one.", "rev-vdW-DF2, if every adsorbate crowds every other": "none", "rev-vdW-DF2, if a metal atom can join or leave the film with one halogen, as at a kink": "none", "self-limited growth, without the window's other conditions": {"rev-vdW-DF2": "375 to 400 °C", "r²SCAN+rVV10": "none", "optB88-vdW": "none", "RPBE": "none"}}}